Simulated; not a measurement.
{"formula": "WMoTe4", "space_group": "Cmm2", "property": "Pockels effect", "method": {"name": "r²SCAN perturbation theory for χ⁽²⁾, the Raman tensors and the Born charges, and r²SCAN+rVV10 finite displacements for the vibrations at Γ, in a clamped cell at 0 K and at low optical frequency", "program": "The DFT code, with our own scripts for combining those by Veithen, Gonze and Ghosez's formula", "known_error": "In our tests on three crystals whose gaps in r²SCAN are under 1.5 eV, CdSe's r was 0.9 times the measured one, GaAs's 1.4 times, and CuCl's had the wrong sign."}, "notes": ["r is in Voigt's notation, with x, y and z along a, b and c. Symmetry gives the entries that aren't listed, and all change sign in the inverted crystal.", "Each largest value is over all polarisations of the light and directions of the field. The field's sense, which isn't given, is the one that makes r positive, and its parts' signs follow that.", "A field E changes the refractive index n by −n³rE/2.", "The values leave out spin–orbit coupling.", "The remaining notes are on the crystal's structure and ground state.", "Without spin–orbit coupling, a narrow gap in r²SCAN+rVV10 of a compound of Sb, Te, Hg or Tl can be too wide as well as too narrow.", "With spin–orbit coupling a gap in r²SCAN+rVV10 is usually too narrow, so it needn't be nearer the real one than the gap without."], "caution": "The crystal's structure or ground state is in some doubt; see the notes after the results.", "structure": {"cell": {"a": 3.553, "b": 14.522, "c": 6.121}, "sites": [["W", "2a", 0, 0, 0], ["Mo", "2b", 0, 0.5, 0.4983], ["Te", "4e", 0, 0.1238, 0.3332], ["Te", "4e", 0, 0.3766, 0.8327]], "relaxed_in": "r²SCAN+rVV10", "starting_structure": "a calculated one from the Open Quantum Materials Database"}, "values": {"largest_r_pm_per_V": 0.69, "largest_n3r_pm_per_V": 18.9, "largest_n3r_over_the_permittivity_along_the_field_pm_per_V": 1.59, "of_the_largest_r": {"light_polarised": "along b", "field": "along c", "electrons_part_pm_per_V": 0.48, "ions_part_pm_per_V": 0.21, "clamped_permittivity_along_the_field": 18.9, "vibrations_that_give_most": [{"frequency_cm-1": 204, "part_pm_per_V": 0.09, "kinetic_energy": "50% on Te and 49% on W"}, {"frequency_cm-1": 241, "part_pm_per_V": 0.08, "kinetic_energy": "69% on Mo and 31% on Te"}, {"frequency_cm-1": 181, "part_pm_per_V": 0.06, "kinetic_energy": "100% on Te"}]}, "of_the_largest_n3r": {"light_polarised": "at θ = 25° from z and φ = 90° from x", "field": "at θ = 28° from z and φ = 90° from x", "refractive_index": 3.767, "r_pm_per_V": 0.35, "electrons_part_pm_per_V": 0.22, "ions_part_pm_per_V": 0.14, "vibrations_that_give_most": [{"frequency_cm-1": 241, "part_pm_per_V": 0.09, "kinetic_energy": "69% on Mo and 31% on Te"}]}, "of_the_largest_n3r_over_the_permittivity": {"light_polarised": "at θ = 28° from z and φ = 90° from x", "field": "at θ = 69° from z and φ = 90° from x", "refractive_index": 3.694, "r_pm_per_V": 0.29, "electrons_part_pm_per_V": 0.22, "ions_part_pm_per_V": 0.07, "clamped_permittivity_along_the_field": 9.11, "vibrations_that_give_most": [{"frequency_cm-1": 241, "part_pm_per_V": 0.04, "kinetic_energy": "69% on Mo and 31% on Te"}, {"frequency_cm-1": 283, "part_pm_per_V": 0.01, "kinetic_energy": "70% on Mo and 27% on Te"}]}, "r_pm_per_V": {"r23": 0.69, "r33": 0.23, "r42": 0.22, "r13": -0.18, "r51": -0.16}, "electrons_parts_pm_per_V": {"r23": 0.48, "r33": 0.1, "r42": 0.2, "r13": -0.08, "r51": -0.08}, "ions_parts_pm_per_V": {"r23": 0.21, "r33": 0.14, "r42": 0.01, "r13": -0.1, "r51": -0.09}, "refractive_indices_for_light_polarised": {"along a": 4.231, "along b": 2.732, "along c": 4.197}}, "ground_state": {"method": "r²SCAN+rVV10", "program": "dft", "energy_above_hull_meV_per_atom": 25, "magnetic_order": "none"}, "notes_on_the_results": {"notes": ["The electrons' response keeps r²SCAN's own gap, which is about 1.1 eV on its k-mesh, though a mesh can miss the band edges. The cell is clamped, as above its acoustic resonances, so the part that a piezoelectric strain adds is left out.", "The remaining notes are on the crystal's structure and ground state.", "In a separate calculation of its elastic constants at 0 K, a strain lowered the structure's energy, so it came out mechanically unstable. These values are for it undistorted.", "Another structure of this formula, one from Alexandria in space group Cm, lies 16 meV per atom below the crystal."]}, "run_times": {"this_property": ["r²SCAN DFPT Raman tensors and χ⁽²⁾ with their ground state (6 atoms, 196 k-points, 1,008-point k-mesh for the density and further k-points of its own for the field's response): 3.4 min on 16 vCPUs (AMD EPYC).", "r²SCAN+rVV10 finite-difference Γ-point phonons with their ground state (6 atoms, 160 k-points): 35 s on 16 vCPUs (AMD EPYC).", "r²SCAN DFPT permittivity and Born charges with their ground state (6 atoms, 160 k-points, further k-points of its own for the field's response): 25 s on 16 vCPUs (AMD EPYC).", "Together these used 70 vCPU-minutes."]}}